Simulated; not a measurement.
{"formula": "Rb2Be2Si2O7", "space_group": "Pnn2", "property": "elastic stiffness", "method": {"name": "r²SCAN, from the stresses under strains of about 1% with the atoms relaxed, at 0 K", "program": "dft", "known_error": "In our tests of r²SCAN on semiconductors and insulators without moments, the bulk modulus was typically 6% from the measured one (167 crystals), and the shear modulus 4%, mostly too high (57)."}, "notes": ["The constants are the independent ones, in Voigt's notation, with x along a and y in the plane of a and b.", "The first three moduli are a polycrystal's, as Hill's means of Reuss's and Voigt's bounds, and they give the sound speeds and the Debye temperature. The hydrostatic bulk modulus is a single crystal's, in the limit of zero pressure. The minimum conductivity is Cahill's estimate of what vibrations alone would carry in the same solid fully disordered, at high temperature, and isn't the crystal's.", "An elastically stable crystal can still have unstable vibrations.", "The remaining notes are on the crystal's structure and ground state.", "The gap in r²SCAN is typically 20 to 30% too narrow, by our tests."], "caution": "Some of these results are doubtful; see the notes after them.", "values": {"bulk_modulus_GPa": 54.6, "shear_modulus_GPa": 23.7, "young_modulus_GPa": 62.1, "poisson_ratio": 0.31, "elastically_stable": true, "elastic_constants_GPa": {"C11": 150, "C12": 37.8, "C13": 21.3, "C22": 55.3, "C23": 35.3, "C33": 139, "C44": 7.6, "C55": 63.8, "C66": 8.3}, "density_g_per_cm3": 3.11, "hydrostatic_bulk_modulus_GPa": 49.9, "bulk_modulus_bounds_GPa": [49.9, 59.3], "shear_modulus_bounds_GPa": [14.7, 32.6], "universal_anisotropy_index": 6.3, "bulk_over_shear_modulus": 2.3, "young_moduli_along_x_y_z_GPa": [124, 39.2, 117], "linear_compressibilities_along_x_y_z_per_TPa": [2.61, 14.3, 3.16], "longitudinal_sound_speed_km_per_s": 5.26, "transverse_sound_speed_km_per_s": 2.76, "mean_sound_speed_km_per_s": 3.09, "debye_temperature_K": 375, "minimum_lattice_thermal_conductivity_W_per_m_K": 1.0}, "measured": ["Measured: density 3.2 g/cm³ (single crystal)."], "structure": {"cell": {"a": 5.146, "b": 8.307, "c": 8.917}, "sites": [["Rb", "2a", 0, 0, 0], ["Rb", "2b", 0, 0.5, 0.0518], ["Be", "4c", 0.0026, 0.257, 0.6869], ["Si", "4c", 0.0022, 0.1976, 0.3561], ["O", "2a", 0, 0, 0.3665], ["O", "4c", 0.0765, 0.2634, 0.5208], ["O", "4c", 0.215, 0.2461, 0.8064], ["O", "4c", 0.2166, 0.2499, 0.2334]], "relaxed_in": "r²SCAN", "starting_structure": "a calculated one from the Materials Project"}, "ground_state": {"method": "r²SCAN", "program": "dft", "energy_above_hull_meV_per_atom": 2, "magnetic_order": "none"}, "notes_on_the_results": {"notes": ["The crystal is so anisotropic that its polycrystal's shear modulus, and what follows from that, is only a rough guide."]}, "run_times": {"this_property": ["r²SCAN relaxation in a fixed cell for the elastic constants, 7 runs (26 atoms, 54 k-points): from 21 s (7 steps) to 43 s (6 steps) on 16 vCPUs (AMD EPYC), summing to 4.0 min."]}}